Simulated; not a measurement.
{"formula": "Mg3CuGa3Ge2", "space_group": "P-62m", "property": "electric field gradients and quadrupole couplings", "method": {"name": "r²SCAN", "program": "dft", "known_error": "In our tests on 74 crystals, 83 quadrupole couplings of various elements lay typically 10% from the measured ones, and within 25% four times in five, though small ones can be far off."}, "notes": ["The gradients are for atoms at rest. Vzz is the tensor's principal value of largest size. A coupling is the size of eQVzz/h, for the isotope's tabulated quadrupole moment Q (Stone, IAEA, INDC(NDS)-0833, 2021)."], "caution": "Some of these results are doubtful; see the notes after them.", "structure": {"cell": {"a": 6.724, "c": 3.996}, "sites": [["Mg", "3f", 0.3993, 0, 0], ["Cu", "1a", 0, 0, 0], ["Ga", "3g", 0.7598, 0, 0.5], ["Ge", "2d", "1/3", "2/3", 0.5]], "relaxed_in": "r²SCAN", "starting_structure": "a calculated one from the Alexandria database"}, "values": {"sites": {"Mg": {"Vzz_1e21_V_per_m2": -0.2, "asymmetry": 0.18, "isotope": "25Mg", "quadrupole_coupling_size_MHz": 0.972, "highest_NQR_line_MHz": 0.29}, "Cu": {"Vzz_1e21_V_per_m2": 0.12, "asymmetry": 0.0, "Vzz_axis": "along c", "isotope": "63Cu", "quadrupole_coupling_size_MHz": 0.65, "highest_NQR_line_MHz": 0.325}, "Ga": {"Vzz_1e21_V_per_m2": -3.5, "asymmetry": 0.34, "isotope": "69Ga", "quadrupole_coupling_size_MHz": 14.5, "highest_NQR_line_MHz": 7.37}, "Ge": {"Vzz_1e21_V_per_m2": -6.57, "asymmetry": 0.0, "isotope": "73Ge", "quadrupole_coupling_size_MHz": 31.2, "highest_NQR_line_MHz": 5.19}}}, "ground_state": {"method": "r²SCAN", "program": "dft", "energy_above_hull_meV_per_atom": 67, "magnetic_order": "none"}, "notes_on_the_results": {"notes": ["At Cu, a coarser mesh of k-points changes the gradient by 12%.", "By Löwdin's projections, Cu's d orbitals hold 9.71 electrons, and dxy + dx²−y² − (dxz + dyz)/2 − dz² is +0.04, with z along the axis of Vzz. These counts move charge from anions to cations, so they compare only between sites with like neighbours, and to about 0.03 electron. A positive imbalance makes Vzz more positive, but uneven p orbitals, which aren't counted, often outweigh it.", "At Mg, Ga and Ge, a coarser mesh of k-points may change the gradient by up to a quarter, or by 0.04 × 10²¹ V/m² where it is small."]}, "run_times": {"this_property": ["r²SCAN single point with electric field gradients (9 atoms, 3,024 k-points): 16 s on 16 vCPUs (AMD EPYC).", "r²SCAN single point with electric field gradients (9 atoms, 1,600 k-points): 43 s on 4 vCPUs (AMD EPYC).", "r²SCAN single point (9 atoms, 832 k-points): 34 s on 4 vCPUs (AMD EPYC).", "Together these used 9.4 vCPU-minutes."]}}